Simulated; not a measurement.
{"formula": "C10H12CuN8S2", "space_group": "P2_1/c", "property": "magnetic ground state among collinear orders", "method": {"name": "r²SCAN+rVV10", "program": "dft", "known_error": "On insulators without a U in our tests, it told rightly whether a magnet has a net moment or is an antiferromagnet in 124 of 135, missed measured ordered moments by 0.4 μB on average, and gave an order to 9 of 22 that really have none. Its competing phases and elements may have used one too. Put on one zero, their energies agreed within 0.13 meV per atom in nine of ten, but about one magnetic run in fifty ended in another state."}, "notes": ["The moments are spins alone, and a site's is that within a sphere whose radius is about 0.4 of its atom's shortest bond.", "A label such as N1 counts that element's sites, in the structure's order.", "Without a U, the gap in r²SCAN+rVV10 of a compound with moments on an open d shell can be several times too narrow."], "caution": "Some of these results are doubtful; see the notes after them.", "structure": {"cell": {"a": 9.617, "b": 8.47, "c": 9.047, "beta": 108.9}, "sites": [["Cu", "2a", 0, 0, 0], ["C", "4e", 0.0614, 0.1253, 0.7157], ["C", "4e", 0.2327, 0.7462, 0.5978], ["C", "4e", 0.3057, 0.557, 0.4876], ["C", "4e", 0.4485, 0.0339, 0.424], ["C", "4e", 0.4698, 0.6003, 0.18], ["N", "4e", -0.0054, 0.0737, 0.7934], ["N", "4e", 0.1884, 0.6096, 0.525], ["N", "4e", 0.3708, 0.7278, 0.1033], ["N", "4e", 0.4197, 0.6526, 0.5339], ["H", "4e", 0.1681, 0.6756, 0.1437], ["H", "4e", 0.3082, 0.0526, 0.9278], ["H", "4e", 0.3739, 0.5574, 0.857], ["H", "4e", 0.3784, 0.1255, 0.4476], ["H", "4e", 0.4017, 0.5107, 0.2096], ["H", "4e", 0.4537, 0.1478, 0.2121], ["S", "4e", 0.1518, 0.1928, 0.6066]], "relaxed_in": "r²SCAN+rVV10", "starting_structure": "a measured one from the Crystallography Open Database"}, "values": {"magnetic_order": "ferromagnetic", "kind_of_order_is_decided_in_this_method": false, "net_moment_μB_per_formula_unit": 1.0, "magnetisation_T": 0.033, "site_moments_μB": {"Cu": 0.67, "N1": 0.03, "N2": 0.05}, "list_of_orders": [{"order": "parallel spins", "energy_meV_per_magnetic_atom": 0}, {"order": "spins opposed in none of the Cu–Cu pairs at 6.20 Å and all at 9.62 Å", "energy_meV_per_magnetic_atom": 0.0}, {"order": "spins opposed in half of the Cu–Cu pairs at 6.20 Å and none at 9.62 Å", "energy_meV_per_magnetic_atom": 0.2}, {"order": "spins opposed in half of the Cu–Cu pairs at 6.20 Å and all at 9.62 Å", "energy_meV_per_magnetic_atom": 0.2}, {"order": "spins opposed in all of the Cu–Cu pairs at 6.20 Å and none at 9.62 Å", "energy_meV_per_magnetic_atom": 0.4}]}, "ground_state": {"method": "r²SCAN+rVV10", "program": "dft", "energy_above_hull_meV_per_atom": 225}, "notes_on_the_results": {"notes": ["By their coarse meshes of k-points, the list's energies can be several meV off.", "The lowest orders that were compared lie within 1 meV per magnetic atom of each other, so in this method the crystal would order only below about 10 K, if at all, unless other pairs of spins couple more strongly.", "Its volume ends 6% smaller than in the measured structure from which it began. The calculation leaves out thermal and zero-point expansion.", "The magnetic order is undecided, since the lowest states are too close to rank with confidence. One of them has opposed spins and no net moment, and the values are for another.", "This is the lowest state found from seven collinear starts. The list's distances and energies, per Cu, are from rougher runs with fewer k-points, on the structure relaxed from parallel spins. With the full k-points, and relaxed only where that promised a gain, the best other state lies within 0.1 meV per Cu of it. The list leaves out further states, from +0.4 up."]}}